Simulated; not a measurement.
{"what": "The least recoil energy that knocks H off a surface, as in sputtering and in the ion step of plasma atomic layer etching", "surface": "AlN(0001), with OH on three in four of the top Al atoms and H₂O on the rest", "kick": "It's given to the H atom, along the outward normal.", "series": "Other records change the material, its ending, the modifier, its coverage, the kicked atoms or the angle.", "method": "Born–Oppenheimer molecular dynamics in plane-wave PAW DFT, with r²SCAN in VASP, a cutoff of 400 eV and no dipole correction. It has Γ alone, Gaussian smearing of 0.08 eV, whose free energy it follows, and the PAW files Al, H, N and O.", "search": "The kicked atoms are given one common velocity, and the rest start still, at 0 K. Velocity Verlet moves them on VASP's forces, with no thermostat and a time step that keeps each move under about 0.1 Å. As bonds stretch, the electrons are solved again from spin-polarised starts, and a lower state is taken. A trial near the threshold then goes back to about where that state became the lower. The energy that it still gains is added to the outward motion of the kicked atoms and their ligands. A trial ends once the leading atom has turned back, or has come clear, with whatever it carries, by 2.5 Å more than the covalent radii's sum and at least 4 Å, or by 0.8 Å less once it's over the whole slab and pulled by under 0.2 eV/Å. One that does neither in 1.6 ps or 700 steps, or that nears the slab's next image, counts as not leaving. One that is clear counts as leaving if it has energy to spare. That is its kinetic energy along the normal, less the binding that remains and the numerical drift of the total energy, of which a hot molecule, or one with atoms that weren't kicked, is charged only its rise's share. The binding comes from the slab and the fragment calculated apart, each neutral and as it stands. Kicks are tried until one that takes it off and one that doesn't lie within 6%. That assumes that a stronger kick never does less, which can fail where the atom runs into others or can take them with it. Where that seemed likely, a weaker kick was tried too.", "limits": "This is one site and one direction, and counts only the first flight. What leaves is taken to be neutral, and the electrons stay in their lowest state that was found. Their total spin is free to change, which a real flight may be too quick for, and would then cost more. There are no vibrations, which would spread the threshold, and no spin–orbit coupling, which would lower it for a heavy open-shell atom. It isn't the ion energy at which sputtering begins, since an ion passes on only part of its energy, and that has to be turned outwards.", "check_against_measurements": "Three thresholds in r²SCAN were checked against electron-beam damage. A threshold's largest part is the energy to free an atom, which was checked by 24 elements' cohesive energies, without zero-point or spin–orbit terms. In r²SCAN those are a mean of 0.36 eV (6%) off, and the differences between elements 0.51 eV (25%), of which 94% have the right sign. The three thresholds meet the marks that were set beforehand, and those differences miss theirs, of 20%. Neither check has a surface of this sort, so it's unchecked.", "slab": "Al₄₈H₂₄N₄₈O₁₂, over 100 Å². The slab was cut from the bulk crystal, with 4 bilayers, and H on three in four of the back's N atoms, which fills its bands. The lowest 2 bilayers and those H are held. The top's arrangement is the lowest in DFT of several that annealing with the learned potential PET-MAD-S proposed. The slab is undoped, so the field of the crystal's spontaneous polarisation isn't screened by carriers. Its lowest empty level lies at its back, which narrows its gap and can take an adsorbate's electron. A search found a rearranged form of the unmodified surface that r²SCAN+rVV10 puts 2.12 eV a cell lower, which wasn't used. Its lattice is r²SCAN+rVV10's, from our DFT code. Its free atoms were relaxed in r²SCAN in VASP, to a largest force of 0.03 eV/Å.", "threshold_in_r²SCAN": {"eV": 6.04, "between_eV": [5.882, 6.205], "found": "as the middle of those two kicks, to within 2.7%", "the_H_leaves_just_above_it_as": "H", "ratio_to_the_frozen_removal_energy": 1.13}, "the_kicked_atoms": {"about": "In r²SCAN, before the kick. Bonds are judged by distance, up to 1.25 times the covalent radii's sum, but none is counted between a compound's cations, and only one for an H on a non-metal. Bader's charges scatter by about 0.1 e between like atoms.", "kicked_mass_Da": 1.0, "depth_of_the_H_under_the_highest_atom_Å": 0.0, "bonds_to_the_rest_Å": {"H–O": [0.96]}, "Bader_charges_e": {"the_kicked_H": 0.62, "mean_of_the_atoms_that_hold_it": {"O": -1.45}}, "the_slab's_gap_on_these_k_points_eV": 3.88}, "frozen_removal_energy": {"about": "The energy to take the kicked atoms far away with every atom frozen, theirs and the slab's, as single points on the r²SCAN structure. The slab and the free atoms are each neutral, and each the lowest that a few starting spins led to. The other methods start from r²SCAN's electronic states, and only rVV10 has long-range dispersion. Nothing relaxes, so it's more than a desorption energy.", "eV": {"r²SCAN": 5.34, "r²SCAN+rVV10": 5.37, "PBEsol": 5.61, "RPBE": 5.13, "HSE06": 5.35}, "the_methods": "agree that it costs energy", "spread_eV": 0.48, "spread_%_of_r²SCAN's": 9.0, "moments_in_r²SCAN_μB": {"free H": 1, "the slab that is left": 1.0}}, "trials_in_r²SCAN": [{"kick_eV": 5.882, "outcome": "the H turned back", "after_fs": 14, "steps_calculated": 29, "highest_rise_Å": 1.43, "gained_by_changes_of_spin_state_eV": 0.03, "drift_of_the_total_energy_%_of_the_kick": 0.8}, {"kick_eV": 6.205, "outcome": "H leaves", "after_fs": 32, "steps_calculated": 57, "highest_rise_Å": 3.29, "kinetic_energy_along_the_normal_eV": 0.26, "binding_that_remains_eV": 0.01, "spare_eV": 0.22, "gained_by_changes_of_spin_state_eV": 0.01, "drift_of_the_total_energy_%_of_the_kick": 0.4}, {"kick_eV": 7.776, "outcome": "H leaves", "after_fs": 12, "steps_calculated": 37, "highest_rise_Å": 2.79, "kinetic_energy_along_the_normal_eV": 2.02, "binding_that_remains_eV": 0.02, "spare_eV": 1.98, "gained_by_changes_of_spin_state_eV": 0.04, "drift_of_the_total_energy_%_of_the_kick": 0.4}], "the_slowest_flight_that_left": {"about": "In r²SCAN, after the kick of 6.205 eV. The rise, the kinetic energy and the pull are along the normal, for the centre of mass of the kicked atoms with any ligands that hung on them, less any that have broken away. Their moment is that within the PAW spheres, which hold only part of it.", "columns": ["fs", "rise_Å", "kinetic_energy_eV", "the_cell's_potential_energy_eV", "pull_back_eV_per_Å", "moment_μB"], "rows": [[1.64, 0.53, 4.32, 1.79, 5.57, 0.0], [3.81, 1.03, 1.59, 4.11, 4.99, 0.0], [8.42, 1.55, 0.33, 5.23, 0.71, 0.33], [15.3, 2.06, 0.28, 5.38, -0.01, 0.38], [21.46, 2.51, 0.28, 5.43, 0.03, 0.38], [28.45, 3.01, 0.26, 5.43, 0.02, 0.38]], "hardest_pull_eV_per_Å": 5.69, "at_a_rise_of_Å": 0.62, "as_H_comes_clear": {"angle_from_the_normal_deg": 52, "kinetic_energy_of_its_sideways_motion_eV": 0.43, "kinetic_energy_of_the_slab_eV": 0.14, "largest_move_of_an_atom_of_the_slab_Å": 0.36}}, "least_energy_of_a_particle_that_could_give_the_kick": {"about": "By the kinematics of one elastic head-on collision, from the r²SCAN threshold. They hold only for one direct hit from behind the atom, as by an electron that has crossed a thin foil, and aren't thresholds for a plasma's ions.", "an_ion_eV": {"He": 9.4, "Ne": 33.3, "Ar": 62.9, "Kr": 129.0, "Xe": 200.0}, "an_electron_keV": 2.77}, "tests_of_the_method": {"The frozen removal energy in r²SCAN on a shifted 2×2 mesh": {"eV": 5.34, "difference_eV": 0.0, "difference_%": 0.0}}, "structure": {"about": "In Å, with atoms counted from 0.", "cell": [[10.752, 0.0, 0.0], [-5.376, 9.311, 0.0], [0.0, 0.0, 25.4]], "symbols": ["N", "N", "N", "N", "N", "N", "N", "N", "N", "N", "N", "N", "Al", "Al", "Al", "Al", "Al", "Al", "Al", "Al", "Al", "Al", "Al", "Al", "N", "N", "N", "N", "N", "N", "N", "N", "N", "N", "N", "N", "Al", "Al", "Al", "Al", "Al", "Al", "Al", "Al", "Al", "Al", "Al", "Al", "N", "N", "N", "N", "N", "N", "N", "N", "N", "N", "N", "N", "Al", "Al", "Al", "Al", "Al", "Al", "Al", "Al", "Al", "Al", "Al", "Al", "N", "N", "N", "N", "N", "N", "N", "N", "N", "N", "N", "N", "Al", "Al", "Al", "Al", "Al", "Al", "Al", "Al", "Al", "Al", "Al", "Al", "H", "H", "H", "H", "H", "H", "H", "H", "H", "O", "H", "H", "O", "H", "O", "H", "O", "H", "O", "H", "O", "H", "H", "O", "H", "O", "H", "H", "O", "H", "O", "H", "O", "H", "O", "H"], "positions": [[-0.896, 4.656, 3.023], [-0.898, 7.76, 3.023], [-3.583, 9.31, 3.023], [1.793, 3.105, 3.023], [1.793, 6.206, 3.023], [4.48, 1.552, 3.023], [4.478, 4.656, 3.023], [4.48, 7.759, 3.023], [7.169, 0.002, 3.023], [7.169, 3.102, 3.023], [-3.583, 6.209, 3.023], [9.854, 1.552, 3.022], [-1.755, 6.144, 3.587], [3.62, 0.064, 3.588], [0.896, 1.552, 3.617], [0.823, 4.656, 3.587], [0.896, 7.76, 3.617], [3.621, 3.04, 3.587], [3.62, 6.271, 3.587], [3.621, 9.248, 3.588], [6.199, 1.552, 3.587], [6.272, 4.655, 3.618], [6.199, 7.759, 3.588], [-1.756, 3.167, 3.588], [-1.792, 6.208, 5.482], [3.584, 0.0, 5.482], [0.896, 1.552, 5.482], [0.896, 4.656, 5.482], [0.896, 7.759, 5.482], [3.584, 3.104, 5.482], [3.584, 6.208, 5.482], [8.96, 0.0, 5.482], [6.272, 1.552, 5.482], [6.272, 4.656, 5.482], [-4.48, 7.759, 5.482], [-1.792, 3.104, 5.482], [-0.896, 4.656, 6.071], [-0.896, 7.759, 6.071], [1.792, 0.0, 6.071], [1.792, 3.104, 6.071], [1.792, 6.208, 6.071], [4.48, 1.552, 6.071], [4.48, 4.656, 6.071], [4.48, 7.759, 6.071], [7.168, 0.0, 6.071], [7.168, 3.104, 6.071], [-3.584, 6.208, 6.071], [-0.896, 1.552, 6.071], [-0.883, 4.65, 7.957], [-0.897, 7.761, 7.959], [1.781, 0.008, 7.951], [1.797, 3.105, 7.961], [1.788, 6.212, 7.965], [4.485, 1.554, 7.958], [4.481, 4.655, 7.959], [4.484, 7.755, 7.95], [1.79, 9.305, 7.962], [7.16, 3.11, 7.955], [7.172, 6.197, 7.95], [9.847, 1.556, 7.948], [-1.787, 6.193, 8.559], [3.576, 0.01, 8.547], [0.88, 1.565, 8.559], [0.904, 4.653, 8.592], [0.892, 7.758, 8.573], [3.59, 3.103, 8.586], [3.587, 6.207, 8.571], [3.592, 9.306, 8.556], [6.277, 1.556, 8.571], [6.268, 4.657, 8.585], [6.276, 7.749, 8.549], [8.951, 3.11, 8.57], [-1.772, 6.19, 10.435], [3.551, 0.006, 10.431], [0.856, 1.563, 10.432], [0.925, 4.651, 10.495], [0.871, 7.769, 10.478], [3.603, 3.089, 10.479], [3.587, 6.218, 10.451], [3.593, 9.295, 10.435], [6.287, 1.543, 10.463], [6.266, 4.67, 10.467], [-4.459, 7.748, 10.426], [8.937, 3.117, 10.445], [-0.887, 4.634, 11.086], [-0.931, 7.757, 10.982], [1.755, 0.011, 10.963], [1.801, 3.07, 11.084], [1.806, 6.22, 11.072], [4.489, 1.523, 11.075], [4.475, 4.669, 11.083], [4.504, 7.756, 11.056], [1.809, 9.308, 11.006], [7.154, 3.12, 11.088], [-3.565, 6.208, 11.059], [9.812, 1.561, 11.052], [-0.886, 7.76, 2.001], [1.787, 0.009, 2.001], [1.787, 3.095, 2.001], [1.786, 6.216, 2.001], [4.49, 4.656, 2.001], [1.787, 9.302, 2.001], [7.163, 3.113, 2.0], [7.163, 6.198, 2.001], [-0.886, 1.552, 2.0], [-0.944, 4.507, 12.829], [-0.233, 4.924, 13.33], [7.648, 2.862, 13.368], [-1.201, 7.819, 12.806], [-1.181, 8.78, 13.093], [1.518, 0.075, 12.797], [-4.727, 8.905, 13.025], [1.795, 2.703, 12.813], [1.521, 1.051, 13.059], [1.87, 6.483, 12.828], [2.609, 6.015, 13.252], [4.531, 1.134, 12.799], [5.243, 1.566, 13.293], [5.088, 4.355, 13.302], [4.363, 4.795, 12.834], [2.539, 3.051, 13.322], [4.706, 7.903, 12.811], [4.953, 7.063, 13.227], [8.241, 0.166, 13.133], [2.014, 9.064, 12.836], [2.012, 8.047, 13.024], [6.921, 3.195, 12.83], [-3.095, 5.565, 13.24], [-3.37, 6.394, 12.818], [-2.081, 7.326, 13.016], [9.553, 1.482, 12.794], [-0.949, 2.31, 13.236]], "held_atoms": [0, 1, 2, 3, 4, 5, 6, 7, 8, 9, 10, 11, 12, 13, 14, 15, 16, 17, 18, 19, 20, 21, 22, 23, 24, 25, 26, 27, 28, 29, 30, 31, 32, 33, 34, 35, 36, 37, 38, 39, 40, 41, 42, 43, 44, 45, 46, 47, 96, 97, 98, 99, 100, 101, 102, 103, 104], "kicked_atoms": [107], "direction_of_the_kick": [0, 0, 1], "moves_of_over_0.2_Å_by_the_end_of_the_trial_at_6.205_eV": {"H 107": [-2.58, 1.14, 3.29], "H 118": [-0.11, 0.04, 0.18], "H 131": [-0.36, 0.03, -0.02]}}, "run_times": ["r²SCAN relaxation in VASP (132 atoms): 327 s on 32 vCPUs (AMD EPYC).", "single point in VASP (r²SCAN), 6 runs (131 to 132 atoms): 52 to 339 s each on 32 vCPUs (AMD EPYC, Intel Xeon).", "single points of a free atom or molecule in VASP, in several spin states (r²SCAN) (1 atoms): 19 s on 16 vCPUs (Intel Xeon).", "a leg of a r²SCAN trajectory in VASP, 3 runs (132 atoms): 2,631 to 3,297 s each on 32 vCPUs (AMD EPYC, Intel Xeon).", "single points in VASP (r²SCAN, r²SCAN+rVV10, PBEsol, RPBE), 2 runs (131 to 132 atoms): 120 to 281 s each on 32 vCPUs (AMD EPYC, Intel Xeon).", "single points of a free atom or molecule in VASP, in several spin states (r²SCAN, r²SCAN+rVV10, PBEsol, RPBE) (1 atoms): 44 s on 16 vCPUs (Intel Xeon).", "r²SCAN single point in VASP, with Bader's charges by critic2 (132 atoms): 109 s on 32 vCPUs (AMD EPYC).", "single points in VASP (r²SCAN, HSE06), 2 runs (131 to 132 atoms): 367 to 946 s each on 32 vCPUs (AMD EPYC).", "single points of a free atom or molecule in VASP, in several spin states (r²SCAN, HSE06) (1 atoms): 64 s on 16 vCPUs (AMD EPYC)."]}